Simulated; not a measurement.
{"formula": "LaPdSn", "space_group": "Pnma", "property": "plasma frequency and Fermi velocity", "method": {"name": "r²SCAN", "program": "The DFT code and BoltzTraP2 26.3.1", "known_error": "In our tests on 28 metals, its plasma frequencies missed the measured ones by 13% in the median and were mostly too high, most of all in the magnets Fe and FeSn, at 1.7 and 2.6 times the measured."}, "notes": ["BoltzTraP2 interpolated the bands from 2142 irreducible k-points. The sums over the Fermi surface are at 300 K, without spin–orbit coupling. The plasma frequency is Drude's, unscreened. All electrons are taken to have one mean free path λ, which isn't calculated. Correlations that make electrons heavier are left out.", "The remaining notes are on the crystal's structure and ground state.", "A real form can lie above another if it is made at high pressure or temperature. DFT can also misrank two forms, as r²SCAN puts rutile above anatase, and hcp Co above bcc."], "values": {"plasma_frequency_eV": 2.78, "rms_fermi_velocity_1e5_m_per_s": 2.95, "resistivity_times_mean_free_path_1e-16_ohm_m2": 20.6, "lowest_plasma_frequency_eV": 2.57, "highest_plasma_frequency_eV": 3.12, "resistivity_times_mean_free_path_along_best_axis_1e-16_ohm_m2": 14.8, "resistivity_times_mean_free_path_along_worst_axis_1e-16_ohm_m2": 26.1}, "structure": {"cell": {"a": 7.71, "b": 4.776, "c": 8.008}, "sites": [["La", "4c", 0.0157, 0.25, 0.2013], ["Pd", "4c", 0.3026, 0.25, 0.9159], ["Sn", "4c", 0.1861, 0.25, 0.5879]], "relaxed_in": "r²SCAN", "starting_structure": "a calculated one from the Materials Project"}, "ground_state": {"method": "r²SCAN", "program": "dft", "energy_above_hull_meV_per_atom": 14, "magnetic_order": "none"}, "notes_on_the_results": {"notes": ["The plasma frequency is 3.12 eV along b, 2.61 along c and 2.57 along a, with a root mean square of 2.78.", "The resistivity times λ is 14.8 × 10⁻¹⁶ Ω m² along b, 25.3 along a and 26.1 along c, with a harmonic mean of 20.6.", "The remaining notes are on the crystal's structure and ground state.", "The crystal lies 14 meV per atom above another structure of this formula, one from the Materials Project in space group P-62m."]}, "run_times": {"this_property": ["r²SCAN single point with band energies, 10 runs (12 atoms, 160 k-points): from 11 s (bands at 54 k-points) to 49 s (bands at 1,071 k-points) on 16 vCPUs (AMD EPYC), summing to 5.0 min.", "BoltzTraP2, band interpolation and Boltzmann transport, 5 runs (12 atoms, 6 bands): from 2 s (54 irreducible k-points) to 27 s (2,142 irreducible k-points) on 4 vCPUs (AMD EPYC), summing to 43 s.", "Together these used 83 vCPU-minutes."]}}